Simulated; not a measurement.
{"formula": "TaN", "space_group": "P-62m", "property": "a calculation that gave no result", "of": {"calculation": "a search for hops in a learned potential", "settings": {"ion": "N", "by": "interstitial"}}, "method": {"name": "a search for hops in a learned potential, for the crystal as relaxed in r²SCAN", "program": "UPET 0.3.1, and the DFT code"}, "structure": {"cell": {"a": 5.2, "c": 2.91}, "sites": [["Ta", "1a", 0, 0, 0], ["Ta", "2d", "1/3", "2/3", 0.5], ["N", "3f", 0.3925, 0, 0]], "relaxed_in": "r²SCAN", "starting_structure": "a measured one from the Crystallography Open Database"}, "ground_state": {"method": "r²SCAN", "program": "dft", "energy_above_hull_meV_per_atom": 0, "magnetic_order": "none"}, "notes_on_the_results": {"notes": ["No barrier is given for interstitial N, since the search in the learned potential failed to reach the saddle of a hop that may decide the barrier, and a second search, in PET-OMat, gave no sound path either. So DFT had no sound path to calculate. The search ran in the learned potential PET-MAD, in a supercell of 54 atoms that repeats every 8.7 Å, with the crystal's lattice held. The interstitial and its saddles were then relaxed again in a cell of 324 atoms (15.6 Å), whose energies are given. The interstitial is at (0.25, 0.25, 0.50), with 4 Ta at 1.97 to 2.02 Å and 6 N at 2.40 to 2.45 Å. Energies are counted from the interstitial's lowest form. The lowest hops are one of 2.24 Å along ⟨1 −1 0⟩, with its saddle at 2.04 eV; one in which 2 atoms move together, by 2.30 and 2.30 Å, at 2.88 eV; one in which 2 atoms move together, by 2.31 and 2.30 Å, at 3.17 eV; one in which 2 atoms move together, by 2.36 and 2.30 Å, at 3.48 eV. Of 16 candidate hops, 7 were followed to a saddle, and 3 of those proved to be several hops in a row. As the potential relaxes them, without DFT, the hops that it followed to a saddle cross the crystal along c at 2.88 eV, which is at best an upper limit. That figure doesn't count as a value. Halfway along, and roughly relaxed by the potential in the smaller cell, one hop whose saddle wasn't reached lies at 0.23 eV. The search broke down there, so that is no result. Every barrier, place, length and energy here, but the perfect crystal's, comes from structures that the learned potential relaxed and DFT didn't. Fixed settings of the search for hops, unless a run says otherwise: BFGS relaxes the defect's forms to 0.015 eV/Å or for 150 steps, whichever comes first. A band starts with 5 to 9 images between its ends, and has springs of 1 eV/Å² and the improved tangent. FIRE moves it to 0.3 eV/Å or for 25 steps, and then, with its top image climbing and looser limits for the others, to 0.04 eV/Å or for 80 steps. A band that passes a resting place is split there. A top image that hasn't settled is then moved on its own, by BFGS. A hop is given up if its ends relax to other places, if over 0.12 eV/Å is left on its top image, or if an atom jumps over 2.2 Å between images. In a larger cell BFGS relaxes each form and saddle to 0.01 eV/Å or for 110 steps, with a saddle kept from moving along its band. Any band still running 120 minutes into the search is stopped, and so is any relaxation at 180 minutes. Within one search, any second potential only recalculates the energies, with no atom moved, and its figures aren't given here."]}, "run_times": {"this_calculation": ["The learned potential PET-MAD, relaxations and nudged elastic bands for an interstitial's hops (55 atoms, at least 7 paths, minima and saddles relaxed again with 325 atoms): 27 min on 16 vCPUs (AMD EPYC).", "The learned potential PET-OMat, relaxations and nudged elastic bands for an interstitial's hops (55 atoms, at least 7 paths, minima and saddles relaxed again with 325 atoms): 23 min on 16 vCPUs (AMD EPYC).", "Together these used 13 vCPU-hours."]}}